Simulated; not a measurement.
{"formula": "Cu3CoO6", "space_group": "Cmmm", "property": "magnetic moments under pressure", "method": {"name": "r²SCAN+U (U = 2.3 eV on Co), from cells of slightly less and more volume with the shape and atoms relaxed, at 0 K", "program": "dft", "known_error": "In our tests of r²SCAN on three strongly magnetic metals, the net moment's fall with pressure was within 12% of the measured one in two of them, but three times too small in YFe₂, and in 29 crystals whose d ln m/d ln V was 1 or more, another meta-GGA found no magnetic order in half, and typically differed by a factor of two in the rest."}, "notes": ["The remaining notes are on the crystal's structure and ground state.", "r²SCAN+U can choose the wrong magnetic order, or give one to a crystal that really has none."], "caution": "The crystal's structure or ground state is in some doubt; see the notes after the results.", "structure": {"cell": {"a": 6.942, "b": 9.499, "c": 2.959}, "sites": [["Cu", "2a", 0, 0, 0], ["Cu", "4f", 0.25, 0.25, 0.5], ["Co", "2b", 0.5, 0, 0], ["O", "4j", 0, 0.365, 0.5], ["O", "8p", 0.1909, 0.1279, 0]], "relaxed_in": "r²SCAN+U (U = 2.3 eV on Co)", "starting_structure": "a calculated one from the Alexandria database"}, "values": {"log_moment_slope_with_log_volume": 0.32, "hydrostatic_bulk_modulus_GPa": 180}, "ground_state": {"method": "r²SCAN+U", "program": "dft", "energy_above_hull_meV_per_atom": 87, "magnetic_order": "ferrimagnetic"}, "notes_on_the_results": {"notes": ["With 2% less and more volume (steps of 0.02 in ln V), and the shape and atoms relaxed, in the same magnetic order, the pressure changes by +3.78 and −3.42 GPa, which is a bulk modulus of 180 GPa. Each 1% of volume changes a by 0.48%, b by 0.21% and c by 0.30%.", "The integral of the spin density's size, which is 0.60 μB per atom, changes by −0.64% when squeezed and by +0.65% when stretched, so d ln m/d ln V is 0.32. The net moment changes by +0.005 and −0.003 μB per formula unit.", "The remaining notes are on the crystal's structure and ground state.", "One compound that might be among its lowest competing phases, Cu₅Co₁₉O₃₂ (structure by analogy, space group R3m, with 56 atoms in its primitive cell), went uncalculated, so the energy above the hull may be too low.", "The crystal comes out as a metal with its U, which suits insulators: a U favours moments, and an order of charges or orbitals that would open a gap can be missed."]}, "run_times": {"this_property": ["r²SCAN+U relaxation in a fixed cell, 8 runs (10 atoms, 882 k-points, spin-polarised): from 16 s (1 step) to 59 s (3 steps) on 16 vCPUs, summing to 4.5 min."]}}